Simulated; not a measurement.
{"molecule": "MoOI2", "what": "The cross section and rate for the ionisation of diiodooxomolybdenum by electrons, with its polarisability, in the gas", "formula": "I2MoO", "about": "Each species is calculated as one molecule in vacuum, in its lowest form found. Molecules are chosen to fill series, and some have never been made.", "series": ["The ions of MOI2, in the gas", "The ions of Mo(O)X2, in the gas", "The ions of MoOₙI2, in the gas", "The ions of MoOIₙ, in the gas"], "method": {"structure": "The lowest form found of the neutral, a triplet, from starts that the learned potential OrbMol-v2 proposed. It was relaxed in ωB97X-D3(BJ), in PySCF.", "cross_section": "The binary-encounter-Bethe (BEB) model of Kim and Rudd (Phys. Rev. A 50, 3954), a formula with no fitted constant, on the binding and kinetic energies of Hartree–Fock orbitals from PySCF 2.15.1. Those are in def2-TZVP. The level with the largest share (76%) of the orbital that ωB97X-D3(BJ)'s ion lacks is moved to ωB97M-V's vertical ionisation energy, as is any that lies above that, and the others keep Hartree–Fock's energies, which are often too deep. The rates depend strongly on those levels, so they're rougher than the peak. It's the total over all the ions that a collision gives, but leaves out excitation followed by autoionisation. Orbitals of like energies are listed together. Atoms beyond Ne have that basis uncontracted, and SBKJC core potentials, after Huo and Kim (Chem. Phys. Lett. 319, 576). Ionisation from those cores is left out.", "on_G₀W₀'s_levels": "The same sum, on ωB97X-D3(BJ)'s orbitals in that basis, with their binding energies from PySCF's G₀W₀ (density-fitted, by analytic continuation), and with no level moved. Each estimates a band of the photoelectron spectrum, without spin–orbit coupling, though beyond about 20 eV a real band often breaks up into satellites. Levels that DFT puts deeper than 40 eV only keep DFT's energies, and are marked so. A level's make-up is Löwdin's, in the free atoms' orbitals. Each spin has levels of its own, which only roughly stand for the ion's multiplets.", "dipole_and_polarisability": "ωB97M-V without its VV10 term, in PySCF, with all electrons in x2c-TZVPPall and diffuse functions. The polarisability is the electronic part alone, from the dipole in small static fields."}, "checks_against_measurements": ["On 1 measured peak cross section of a transition metal's compound, BEB on Hartree–Fock's levels is off by 0.30 Å² (2.0%), but that is too few to judge. BEB on G₀W₀'s levels is off by 9.7%.", "The rates, and the cross sections away from the peak, aren't checked.", "On 23 measured first photoelectron bands of transition metals' compounds (mostly closed shells), G₀W₀ is off by a mean of 0.25 eV (2.6%) and at most 0.7 eV, which passes the limit of 5% that was set beforehand. Their deeper levels aren't checked.", "On 16 measured polarisabilities (of hydrides, halides, three metallocenes and OsO4), ωB97M-V is off by a mean of 0.31 Å³ (3.6%), which passes the limit of 6% that was set beforehand, as do its trends. It had no case like this one, so this counts as unchecked."], "doubts": ["Some of these results are doubtful; see the notes after them."], "vertical_ionisation_energy_eV": {"ωB97M-V": 8.95, "PBE0-D3(BJ)": 8.66, "r²SCAN-D4": 8.39, "B2GP-PLYP-D3(BJ)": 8.6, "CCSD(T)": 8.53}, "Hartree–Fock_orbitals_[binding_eV,kinetic_eV,electrons]": [[9.8, 21.6, 1, "moved to the ionisation energy"], [10.4, 14.2, 2], [10.7, 13.2, 2], [10.8, 18.8, 1], [11.0, 13.6, 2], [11.7, 22.6, 2], [11.8, 19.6, 1], [12.5, 16.4, 1], [14.1, 41.3, 1], [14.4, 48.6, 1], [14.8, 48.8, 1], [16.0, 49.9, 1], [16.7, 64.5, 1], [17.1, 58.6, 1], [17.4, 69.1, 1], [17.5, 61.3, 1], [24.5, 11.2, 4], [33.9, 82.2, 1], [36.1, 86.5, 1], [50.7, 51.1, 2], [54.1, 49.9, 1], [56.2, 49.9, 3], [83.6, 33.1, 1], [86.9, 32.6, 1], [562.0, 794.6, 2]], "BEB_cross_section_Å²": {"10 eV": 0.115, "12 eV": 1.13, "15 eV": 3.73, "20 eV": 7.48, "30 eV": 11.9, "50 eV": 14.7, "70 eV": 14.9, "100 eV": 14.0, "200 eV": 10.7, "500 eV": 6.14, "1000 eV": 3.69}, "its_peak": {"eV": 62, "Å²": 14.9}, "BEB_rate_coefficient_for_Maxwellian_electrons_m³_per_s": {"kT = 2 eV": {"value": 6e-16, "with_the_methods'_highest_and_lowest_ionisation_energies": [6e-16, 6.7e-16]}, "kT = 3 eV": {"value": 4.6e-15, "with_the_methods'_highest_and_lowest_ionisation_energies": [4.6e-15, 4.9e-15]}, "kT = 5 eV": {"value": 2.7e-14, "with_the_methods'_highest_and_lowest_ionisation_energies": [2.7e-14, 2.8e-14]}, "kT = 10 eV": {"value": 1.2e-13, "with_the_methods'_highest_and_lowest_ionisation_energies": [1.2e-13, 1.3e-13]}}, "on_G₀W₀'s_levels": {"G₀W₀_levels_[binding_eV,kinetic_eV,electrons,make-up]": [[8.8, 31.6, 1, "70% I 5p, 30% Mo 4d"], [9.7, 35.7, 1, "45% Mo 4d, 36% I 5p"], [10.0, 15.0, 2, "96% I 5p"], [10.3, 13.6, 1, "94% I 5p"], [10.5, 14.9, 3, "90% I 5p"], [10.6, 19.5, 1, "77% I 5p"], [11.0, 23.2, 2, "80% I 5p"], [11.5, 36.6, 1, "69% Mo 4d, 30% I 5p"], [11.9, 17.7, 1, "77% I 5p"], [12.2, 26.8, 1, "56% I 5p, 36% Mo 4d"], [14.4, 55.1, 4, "67% O 2p, 30% Mo 4d"], [14.5, 66.5, 2, "64% O 2p, 24% Mo 4d"], [21.1, 11.4, 4, "91% I 5s"], [28.9, 85.8, 2, "80% O 2s"], [46.4, 50.7, 2, "99% Mo 4p", "DFT's"], [48.8, 50.0, 4, "96% Mo 4p", "DFT's"], [75.0, 33.1, 2, "97% Mo 4s", "DFT's"], [525.2, 793.8, 2, "100% O 1s", "DFT's"]], "BEB_cross_section_Å²": {"10 eV": 0.122, "12 eV": 1.63, "15 eV": 4.66, "20 eV": 8.87, "30 eV": 13.8, "50 eV": 16.8, "70 eV": 16.9, "100 eV": 15.9, "200 eV": 12.0, "500 eV": 6.87, "1000 eV": 4.12}, "its_peak": {"eV": 61, "Å²": 17.0}, "BEB_rate_coefficient_for_Maxwellian_electrons_m³_per_s": {"kT = 2 eV": 7.9e-16, "kT = 3 eV": 5.8e-15, "kT = 5 eV": 3.3e-14, "kT = 10 eV": 1.5e-13}, "agreement": "Its first level, at 8.84 eV, is 2% below ωB97M-V's vertical ionisation energy without its spin–orbit shift. Its peak is 14% above that on Hartree–Fock's levels, and its rate at kT = 3 eV is 26% above theirs."}, "in_ωB97M-V": {"dipole_moment_D": 0.1, "mean_polarisability_Å³": 17.1}, "atoms_in_ωB97X-D3(BJ)_Å": "Mo 0.000 0.000 0.000; O 0.527 -0.954 -1.219; I 0.284 2.562 -0.192; I -1.097 -1.087 2.073", "notes_on_the_results": {"doubts": ["ωB97M-V is 0.42 eV from CCSD(T) for the vertical ionisation energy, so the main value is unsure.", "In the reference determinant of CCSD(T), MoOI2⁺ at the neutral's structure is a mixture of spins (⟨S²⟩ is 0.99, against 0.75 for a pure doublet), which makes CCSD(T) and B2GP-PLYP-D3(BJ) less sure."]}, "run_times": ["ωB97X-D3(BJ) relaxations of a neutral species, with its vibrations, and its single points in four functionals and with spin–orbit coupling, and its ions at that structure, its Hartree–Fock orbitals and its dipole in small fields, in PySCF (4 atoms): 1,107 s on 8 vCPUs (Intel Xeon).", "ωB97X-D3(BJ) single points of a neutral and its cation, with the neutral's Hartree–Fock orbitals and G0W0 levels, in PySCF (4 atoms): 115 s on 4 vCPUs (Intel Xeon)."]}